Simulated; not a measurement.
{"formula": "MgZnInBr5", "space_group": "C2/c", "property": "Bader charges", "method": {"name": "r²SCAN+rVV10, with Bader's analysis of the density", "program": "our DFT code", "known_error": "In our tests on over 100 crystals, our DFT code's and VASP's mean charges of an element differed by 0.01 e in the median, and by about 0.3 e at most, in perchlorates, where our DFT code's match a calculation with all the electrons."}, "notes": ["Sites are numbered by element in the order of the structure's list, and are given only where an element's atoms differ by 0.05 e or more.", "A Bader charge is not an oxidation state: in a salt it's usually smaller, and in an alloy it also counts how the atoms share the space.", "Our own script averages the atoms' charges, and gives any maximum of the density on a bond between two like atoms of a non-metal or metalloid to those atoms.", "The remaining notes are on the crystal's structure and ground state.", "The gap of a halide in r²SCAN+rVV10 is typically 25 to 35% too narrow, by our tests."], "values": {"mean_charges_e": {"Mg": 1.72, "Zn": 1.04, "In": 0.77, "Br": -0.7}, "charges_of_unlike_sites_e": {"Br1": -0.82, "Br2": -0.67, "Br3": -0.68}, "mean_basin_volumes_Å3": {"Mg": 6.0, "Zn": 13.7, "In": 30.9, "Br": 37.2}}, "structure": {"cell": {"a": 9.008, "b": 11.874, "c": 9.554, "beta": 111.99}, "sites": [["Mg", "4a", 0, 0, 0], ["Zn", "4e", 0, 0.3163, 0.25], ["In", "4e", 0, 0.6534, 0.25], ["Br", "4e", 0, 0.922, 0.25], ["Br", "8f", 0.1204, 0.2045, 0.111], ["Br", "8f", 0.1914, 0.4273, 0.449]], "relaxed_in": "r²SCAN+rVV10", "starting_structure": "a calculated one from the Alexandria database"}, "ground_state": {"method": "r²SCAN+rVV10", "program": "our DFT code", "energy_above_hull_meV_per_atom": 41, "magnetic_order": "none"}, "run_times": {"this_property": ["Our DFT code, r²SCAN+rVV10 single point with Bader charges (16 atoms, 96 k-points): 17 s on 16 vCPUs (Intel Xeon)."]}}